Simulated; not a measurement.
{"formula": "Ca2MgAu3Ge4", "space_group": "P-4m2", "property": "orbital make-up of the electronic states", "method": {"name": "r²SCAN, with Löwdin's projections of the states", "program": "our DFT code", "known_error": "In our tests on 61 crystals, our DFT code and VASP agreed within 0.05 eV on a centre and 1 point on a share nine times in ten, but another choice of orbitals often changes a share by 10 to 60% of itself, and typically moves a centre by 0.1 eV, or by 0.3 for an early metal's d and 0.7 for a metal's p."}, "notes": ["Our DFT code projects the states on free atoms' orbitals, made orthogonal by Löwdin's method, and our own script averages over energy, so counts and shares are approximate.", "A shell's centre is the mean energy of the middle 80% of its filled states, over all its element's atoms, and its marks are the means around their 10% and 90% points. Its count includes its share of the bonds, so a formally empty shell has one too.", "Energies are from the Fermi level, and states are counted down to −12 eV, or −17 for Ge 4s and Ge 4p. A shell may have gaps between its marks, so its centre is a mean and needn't be a level. Weight in a distant band can pull a mark far out, and the centre too.", "Densities of states are of both spins, and are converged to about 5%, except beside narrow peaks and in dips. Those at the Fermi level are averaged over about 0.1 eV, so beside a steep edge they take in its tail.", "The rest of the states lies in shells that aren't named, such as most elements' outer s, or in no orbital, as between the atoms. Most metals' empty p shells aren't projected on, so their neighbours' counts and shares take in part of that weight.", "The empty d shell of Ca is projected on for the shares, and not for the counts.", "The d shell of Ca is wide enough to take in part of the neighbours' states, so its weight at the Fermi level can be too high.", "These states are calculated without spin–orbit coupling, which would split Au 5d."], "structure": {"cell": {"a": 4.239, "c": 11.438}, "sites": [["Ca", "2g", 0, 0.5, 0.2486], ["Mg", "1a", 0, 0, 0], ["Au", "1b", 0.5, 0.5, 0], ["Au", "2g", 0, 0.5, 0.639], ["Ge", "1c", 0.5, 0.5, 0.5], ["Ge", "1d", 0, 0, 0.5], ["Ge", "2g", 0, 0.5, 0.8568]], "relaxed_in": "r²SCAN", "starting_structure": "a calculated one from the Alexandria database"}, "values": {"filled_shells": {"Au 5d": {"electrons_per_atom": 9.6, "centre_eV": -5.21, "lower_mark_eV": -6.3, "upper_mark_eV": -3.5}, "Ge 4s": {"electrons_per_atom": 1.7, "centre_eV": -8.45, "lower_mark_eV": -10.9, "upper_mark_eV": -2.5}, "Ge 4p": {"electrons_per_atom": 3.4, "centre_eV": -3.01, "lower_mark_eV": -6.7, "upper_mark_eV": -0.5}}, "states_at_the_fermi_level_per_eV_per_atom": 0.31, "mean_states_per_eV_per_atom_in_ranges_from_the_fermi_level": {"−1.5 to 0 eV": 0.46, "−0.3 to 0 eV": 0.32, "0 to 0.3 eV": 0.27, "0 to 1.5 eV": 0.22}, "shares_at_the_fermi_level_percent": {"Ge 4p": 58, "Ca 3d": 13, "Au 5d": 11, "Ge 4s": 6, "the rest": 12}, "states_at_the_fermi_level_per_eV_per_atom_of_its_element": {"Ca 3d": 0.19, "Au 5d": 0.12, "Ge 4s": 0.047, "Ge 4p": 0.45}}, "ground_state": {"method": "r²SCAN", "program": "our DFT code", "energy_above_hull_meV_per_atom": 96, "magnetic_order": "none"}, "notes_on_the_results": {"notes": ["Within 1.5 eV of the Fermi level the density of states, per eV and atom and averaged over about 0.1 eV, is highest (0.53) at −0.95 eV. Within 1.5 eV of the Fermi level it is lowest (0.14) at +1.10 eV."]}, "run_times": {"this_property": ["Our DFT code, r²SCAN single point with density of states, 2 runs (10 atoms, 243 k-points, 1,536-point k-mesh for the density of states): 41 to 44 s each on 16 vCPUs (Intel Xeon).", "Of these, the runs added for the analysis of the shells (methods run: r²SCAN) used 12 vCPU-minutes.", "Of these, the runs added for the analysis of the Fermi level (methods run: r²SCAN) used 11 vCPU-minutes.", "A calculation may also rest on runs that weren't added for it."]}}